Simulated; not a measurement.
{"formula": "CuCrO2", "space_group": "R-3m", "property": "relaxed structure and ground state", "method": {"name": "r²SCAN0", "program": "dft", "in_general": "The crystal is relaxed with density functional theory in a plane-wave PAW code, using r²SCAN0, a hybrid of r²SCAN with a quarter of exact exchange, with spin. DFT starts from a learned potential's guess (PET-MAD or PET-OMat) where that lies near the starting structure, and from the starting structure too where the guess goes far. A few collinear magnetic orders are tried wherever a moment survives, and the relaxation keeps the starting symmetry unless such an order lowers it. All this is at 0 K, for perfectly ordered crystals, without zero-point energy, spin–orbit coupling, a Hubbard U or long-range dispersion forces. Here r²SCAN relaxes each crystal first and searches its magnetic orders. r²SCAN0 then relaxes it again on a coarser k-mesh, and its energy is corrected to the usual mesh by the change that r²SCAN shows between the two. In HSE06, where we tested it, that leaves an error of about 2 meV per atom in an insulator, and up to 20 in a metal. Where both functionals give a crystal no moments and a gap of over 0.15 eV, and r²SCAN shows that the coarser mesh displaces its structure, that is corrected in the same way."}, "structure": {"cell": {"a": 2.966, "c": 16.996}, "sites": [["Cu", "3a", 0, 0, 0], ["Cr", "3b", 0, 0, 0.5], ["O", "6c", 0, 0, 0.108]], "relaxed_in": "r²SCAN0", "starting_structure": "a measured one from the Crystallography Open Database", "before_relaxation": {"space_group": "R-3m", "cell": {"a": 2.973, "c": 17.1}, "sites": [["Cu", "3a", 0, 0, 0], ["Cr", "3b", 0, 0, 0.5], ["O", "6c", 0, 0, 0.1079]]}}, "values": {"volume_Å3_per_atom": 10.79, "density_g_per_cm3": 5.68, "formation_energy_eV_per_atom": -1.918, "band_gap_eV": 4.4, "least_direct_gap_eV": 4.62, "magnetic_order": "antiferromagnetic", "net_spin_moment_μB_per_formula_unit": 0.0, "largest_atomic_spin_moment_μB": 2.47}, "measured": ["Measured at an unlisted temperature: a = 2.973 Å and c = 17.100 Å (Zeitschrift für Kristallographie 211, 482, 1996; COD 8104066). The relaxed volume is 1.1% smaller. In the measured cell, the relaxed fractional coordinates put every atom within 0.01 Å of its measured place."], "notes_on_the_results": {"notes": ["Relaxed CuCrO₂: space group R-3m, 4 atoms in the primitive cell, 10.79 Å³ per atom, 5.68 g/cm³", "Neighbours: Cu has 2 O at 1.84 Å (180° apart). Cr has 6 O at 1.98 Å [CrO₆ octahedron, angles 83 to 97°]. O has 1 Cu at 1.84 Å and 3 Cr at 1.98 Å. The shortest Cu–Cu distance is 2.97 Å, Cr–Cr 2.97 Å and Cu–Cr 3.31 Å.", "Formation energy: −1.918 eV per atom, from fcc Cu (space group Fm-3m), antiferromagnetic bcc Cr (space group Im-3m) and O₂ molecules.", "Magnetism: antiferromagnetic, with no net moment. Spins are opposed in 2/3 of the Cr–Cr pairs at 2.97 Å. The spins form (110) layers 1.5 Å apart, two up and two down. The moments within atomic spheres, whose radii are about 0.4 of each atom's shortest bond and so grow with it, are Cr ±2.47 μB. r²SCAN searched the magnetic orders from ten collinear starts, and its best with opposed spins was then relaxed in r²SCAN0, as were parallel spins. In r²SCAN0 it lies 3.5 meV per Cr below them. In r²SCAN itself, the best order with opposed spins lies 17.2 meV per Cr below parallel spins.", "This order strains the crystal by up to 0.2%, which is averaged out in the structure above.", "r²SCAN had relaxed the crystal to 10.82 Å³ per atom.", "Band gap (r²SCAN0): 4.40 eV, indirect. The least direct gap is 4.62 eV. That is in the zone of the magnetic cell, which is 4 times as large as the crystal's primitive cell and folds its bands. On this structure r²SCAN's gap is 1.99 eV, and its least direct gap is 2.23 eV."]}, "run_times": {"this_calculation": ["r²SCAN single point, 18 runs: from 1 s (4 atoms, 196 k-points, light settings) to 26 s (16 atoms, 64 k-points, spin-polarised) on 4 vCPUs, summing to 2.8 min.", "r²SCAN single point, 4 runs (spin-polarised): from 8 s (16 atoms, 64 k-points, light settings) to 34 s (16 atoms, 400 k-points) on 16 vCPUs, summing to 87 s.", "r²SCAN relaxation, 2 runs (spin-polarised): 13 s (4 atoms, 256 k-points, 7 steps) and 26 s (8 atoms, 100 k-points, 8 steps) on 4 vCPUs (AMD EPYC).", "r²SCAN relaxation (16 atoms, 60 k-points, spin-polarised, 6 steps): 34 s on 16 vCPUs (AMD EPYC).", "r²SCAN0 single point, 4 runs (spin-polarised): from 22 s (4 atoms, 256 k-points) to 5.0 min (16 atoms, 64 k-points) on 16 vCPUs, summing to 11 min.", "PBEsol+U single point, 2 runs (spin-polarised): 2 s (4 atoms, 50 k-points) and 6 s (16 atoms, 20 k-points) on 4 vCPUs (AMD EPYC).", "r²SCAN0 relaxation, 2 runs (spin-polarised): 1.7 min (4 atoms, 256 k-points, 4 steps) and 9.5 min (16 atoms, 64 k-points, 5 steps) on 16 vCPUs.", "r²SCAN single point with band energies, 2 runs (16 atoms, 240 k-points, spin-polarised): 41 s (bands at 72 k-points) and 46 s (bands at 127 k-points) on 16 vCPUs.", "r²SCAN0 single point with band energies (16 atoms, 40 k-points, bands at 6 k-points, spin-polarised): 3.6 min on 16 vCPUs (AMD EPYC).", "Together these used 8.1 vCPU-hours."]}}